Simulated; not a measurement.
{"formula": "Mg5BiSb2", "space_group": "Immm", "property": "Mössbauer parameters", "of": {"nucleus": "121Sb"}, "method": {"name": "r²SCAN+rVV10", "program": "dft", "known_error": "In our tests its isomer shifts missed 16 measured ones by 0.5 mm/s on average, and its quadrupole couplings missed 83 measured ones of various elements, three of them Sb's, by 10% in the median."}, "notes": ["The parameters are for atoms at rest. Velocities are for the γ ray of 37.13 keV. The coupling is eQVzz, for the ground level's tabulated quadrupole moment Q of −543 mb (Stone, IAEA, INDC(NDS)-0833, 2021).", "The isomer shift is against InSb, from the density at the nucleus by a straight line that is fitted to the measured shifts of 16 sites. In our tests that line put InSb itself at +0.47 mm/s, and not at zero. How well it ranks similar crystals hasn't been tested.", "Spin–orbit coupling is left out, which can move the gradients at and beside Bi and Sb. In our tests it moved some heavy elements' by next to nothing, and Bi's in Bi₂Se₃ by over half."], "structure": {"cell": {"a": 4.236, "b": 6.875, "c": 13.81}, "sites": [["Mg", "2a", 0, 0, 0], ["Mg", "8l", 0, 0.2438, 0.3696], ["Bi", "2d", 0.5, 0, 0.5], ["Sb", "4i", 0, 0, 0.2001]], "relaxed_in": "r²SCAN+rVV10", "starting_structure": "a calculated one from the Alexandria database"}, "values": {"sites": {"Sb": {"isomer_shift_mm_per_s": 0.99, "quadrupole_coupling_mm_per_s": -4.94, "Vzz_1e21_V_per_m2": 11.3, "asymmetry": 0.38, "Vzz_axis": "along c (towards a neighbouring Mg)"}}}, "ground_state": {"method": "r²SCAN+rVV10", "program": "dft", "energy_above_hull_meV_per_atom": 104, "magnetic_order": "none"}, "notes_on_the_results": {"notes": ["By Löwdin's projections, Sb's valence shell holds 1.83 s and 4.87 p electrons, of which the p orbital along the axis of Vzz holds 1.57 electrons, and the two across it 1.65 each on average. These counts move charge from anions to cations, so they compare only between sites with like neighbours, and to about 0.03 electron. In our tests an imbalance of under 0.2 electron followed the gradient poorly. In a few test crystals an s electron was worth about −19 mm/s of shift, and a p electron +1."]}, "run_times": {"this_property": ["r²SCAN+rVV10 single point with electric field gradients, 2 runs (8 atoms): 9 s (1,024 k-points) and 19 s (2,000 k-points) on 16 vCPUs (Intel Xeon).", "r²SCAN+rVV10 single point (8 atoms, 432 k-points): 43 s on 4 vCPUs (Intel Xeon).", "Together these used 10 vCPU-minutes."]}}